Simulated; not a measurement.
{"formula": "Rb3CePa2O9", "space_group": "P-3m1", "property": "relaxed structure and formation energy", "method": {"name": "r²SCAN", "program": "dft", "known_error": "On compounds of Pa to Cm in our tests, with or without rVV10, it missed over 50 measured formation enthalpies by 0.07 to 0.08 eV per atom and 147 volumes by 2.2% on average. Its competing phases and elements may have used any of our builds. Put on one zero, their energies agreed within 0.13 meV per atom in nine of ten, but about one magnetic run in fifty ended in another state."}, "notes": ["A learned potential took the relaxation's first steps, and DFT finished it. No distortion of lower symmetry was looked for, except any that an order of spins or orbitals brings, so the crystal may be unstable against one.", "The values with spin–orbit coupling rest on a further run, with no atom moved. All the others leave it out. With Pa to Cm we haven't tested the coupling's effect on the formation energy against measurement, and it can differ much between functionals and between programs.", "The hull is built from a list of measured and predicted phases of these elements, in the same method. Most of those were relaxed by a learned potential and then loosely by DFT, which in a few left the potential's cell as it was.", "In our tests the cohesive energies of Th to Cm missed by up to 1 eV per atom.", "The states at the Fermi level are averaged over about 0.1 eV.", "A label such as Rb1 counts that element's sites, in the structure's order.", "The formation energy is relative to bcc Rb, fcc Ce, tetragonal Pa and O₂ molecules.", "Our list of phases has no other structure of this formula, so none was compared.", "Few compounds of Pa have been made, so a missing competing phase is likelier than usual.", "r²SCAN leaves the 4f electron of trivalent Ce at the Fermi level, which can make an insulator a metal. A partly filled 4f shell has several states in r²SCAN, and a calculation can end in one that is up to 0.1 eV per atom above the lowest.", "Protactinium has no stable isotope, so this crystal is radioactive."], "caution": "Some of these results are doubtful; see the notes after them.", "values": {"formation_energy_eV_per_atom": -3.08, "energy_above_hull_meV_per_atom": 58, "cohesive_energy_eV_per_atom": 6.05, "band_gap_eV": 0.0, "states_at_fermi_level_per_eV_per_atom": 0.55, "unenhanced_sommerfeld_coefficient_mJ_per_K2_per_mol_of_atoms": 1.29, "density_g_per_cm3": 6.57, "volume_Å3_per_atom": 16.89, "magnetic_order": "none", "formation_energy_with_spin_orbit_eV_per_atom": -3.117, "band_gap_with_spin_orbit_eV": 0.0, "states_at_fermi_level_with_spin_orbit_per_eV_per_atom": 0.28, "dimensions_of_bonding": 3, "is_polar": false, "nearest_neighbours_Å": {"Pa–O": 2.14, "Ce–O": 2.25, "Rb–O": 3.09}, "neighbours": {"Rb1": "12 O (6 at 3.09 and 6 at 3.10 Å) [RbO₁₂ cuboctahedron]", "Rb2": "12 O (9 at 3.10 and 3 at 3.12 Å) [RbO₁₂ cuboctahedron]", "Ce": "6 O at 2.25 Å [CeO₆ octahedron]", "Pa": "6 O (3 at 2.14 and 3 at 2.20 Å) [PaO₆ octahedron]", "O1": "2 Pa at 2.20 Å (180° apart) and 4 Rb (2 at 3.10 and 2 at 3.12 Å)", "O2": "1 Pa at 2.14 Å, 1 Ce at 2.25 Å and 4 Rb (1 at 3.09 and 3 at 3.10 Å)"}, "shortest_distances_of_other_pairs_Å": {"Rb–Pa": 3.78, "Rb–Ce": 3.79}, "lowest_mixture_of_other_formulas": [{"formula": "RbPaO3", "space_group": "Pm-3m", "share_of_atoms": 0.667, "formation_energy_eV_per_atom": -3.357, "structure_is_from": "the Materials Project"}, {"formula": "CeO2", "space_group": "Fm-3m", "share_of_atoms": 0.133, "formation_energy_eV_per_atom": -3.718, "structure_is_from": "the Materials Project"}, {"formula": "Rb2CeO3", "space_group": "C2/m", "share_of_atoms": 0.133, "formation_energy_eV_per_atom": -2.564, "structure_is_from": "the Materials Project"}, {"formula": "RbO2", "space_group": "Immm", "share_of_atoms": 0.067, "formation_energy_eV_per_atom": -0.936, "structure_is_by_analogy": true}], "energy_above_that_mixture_meV_per_atom": 58}, "structure": {"cell": {"a": 6.205, "c": 7.599}, "sites": [["Rb", "1a", 0, 0, 0], ["Rb", "2d", "1/3", "2/3", 0.3358], ["Ce", "1b", 0, 0, 0.5], ["Pa", "2d", "1/3", "2/3", 0.8326], ["O", "3e", 0.5, 0, 0], ["O", "6i", 0.1703, 0.8297, 0.6716]], "relaxed_in": "r²SCAN", "before_relaxation": {"source": "a calculated one from the Alexandria database", "space_group": "P-3m1", "cell": {"a": 6.255, "c": 7.659}, "sites": [["Rb", "1a", 0, 0, 0], ["Rb", "2d", "1/3", "2/3", 0.336], ["Ce", "1b", 0, 0, 0.5], ["Pa", "2d", "1/3", "2/3", 0.833], ["O", "3e", 0.5, 0, 0], ["O", "6i", 0.1705, 0.8295, 0.6716]]}}, "notes_on_the_results": {"notes": ["Through its 6 O, Ce shares corners with 6 Pa. Through its 6 O, Pa shares corners with 3 Ce and 3 Pa (Pa–O–Pa 180°). That count leaves out Rb.", "No moments survive from a start with parallel spins.", "Its Fermi level lies about 0.3 eV below a gap of about 2.1 eV, with 1 hole between them for every 15 atoms.", "Spin–orbit coupling's change in the states at the Fermi level is so large that it may come from a sharp peak in the density of states, and is then unreliable.", "By the formula's charges, its anions' p bands have holes, which r²SCAN tends to spread too far. A real crystal would probably trap those, on single anions or between two, and so have a gap."]}, "run_times": {"relaxation_and_ground_state": ["The learned potential PET-MAD, first guess at the structure, which DFT may not use (15 atoms): 13 s on 4 vCPUs (Intel Xeon).", "r²SCAN single point, 3 runs (15 atoms): from 14 s (100 k-points, light settings) to 22 s (100 k-points, spin-polarised, light settings) on 4 vCPUs (Intel Xeon), summing to 56 s.", "r²SCAN single point (15 atoms, 448 k-points): 13 s on 16 vCPUs (Intel Xeon).", "r²SCAN relaxation (15 atoms, 144 k-points, 5 steps): 11 s on 16 vCPUs (Intel Xeon).", "r²SCAN single point with band energies (15 atoms, 243 k-points, bands at 117 k-points): 14 s on 16 vCPUs (Intel Xeon).", "r²SCAN single point with density of states (15 atoms, 100 k-points, 800-point k-mesh for the density of states): 13 s on 16 vCPUs (Intel Xeon).", "r²SCAN+SOC single point with density of states (15 atoms, 100 k-points, 800-point k-mesh for the density of states): 31 s on 16 vCPUs (Intel Xeon).", "Together these used 26 vCPU-minutes."]}}